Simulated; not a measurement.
{"formula": "K2NaIn3Cl6", "space_group": "C2/m", "property": "refractive index and optical absorption", "method": {"name": "r²SCAN+rVV10 by independent particles, moved to HSE06's gap, without excitons, local fields, phonons or spin–orbit coupling", "program": "dft", "known_error": "In our tests on 54 crystals with direct gaps over 1.2 eV, it missed the refractive index measured below the gap by 3% on average, while Abbe numbers were about a quarter too high, and absorption near the edge was often only half the measured."}, "notes": ["The onsets share the error of HSE06's gap. In our tests on 31 oxides and halides of Zn, Cd, Ga, In, Ge, Sn or Sb, HSE06's gap was nearly always narrower than the measured one, by 0.55 eV on average.", "Coordinates of k are in the reciprocal axes of the conventional cell.", "The remaining notes are on the crystal's structure and ground state.", "The gap of a halide in r²SCAN+rVV10 is typically 25 to 35% too narrow, by our tests."], "caution": "The crystal's structure or ground state is in some doubt; see the notes after the results.", "values": {"refractive_index_at_long_wavelengths": 1.95, "electronic_permittivity": 3.81, "refractive_index_at_589_nm": 2.04, "refractive_index_at_589_nm_by_polarisation": {"at 19° from c": 1.99, "along b": 2.05, "at 36° from a": 2.08}, "birefringence_at_long_wavelengths": 0.055, "birefringence_at_589_nm": 0.089, "abbe_number": 13, "onset_of_direct_absorption_at_1_per_μm_eV": 3.72, "onset_above_band_gap_eV": 0.32, "onset_of_direct_absorption_at_10_per_μm_eV": 3.89, "direct_absorption_at_589_nm_per_μm": 0, "efficiency_of_an_ideal_solar_cell_0.5_μm_thick_by_direct_absorption_percent": 0.7}, "structure": {"cell": {"a": 19.254, "b": 4.361, "c": 8.649, "beta": 107.57}, "sites": [["K", "4i", 0.3401, 0, 0.6349], ["Na", "2a", 0, 0, 0], ["In", "2c", 0, 0, 0.5], ["In", "4i", 0.3246, 0, 0.1049], ["Cl", "4i", 0.143, 0, 0.1164], ["Cl", "4i", 0.1723, 0, 0.623], ["Cl", "4i", 0.4867, 0, 0.2203]], "relaxed_in": "r²SCAN+rVV10", "starting_structure": "a calculated one from the Alexandria database"}, "ground_state": {"method": "r²SCAN+rVV10", "program": "dft", "energy_above_hull_meV_per_atom": 79, "magnetic_order": "none"}, "notes_on_the_results": {"notes": ["Every transition is moved up by 0.51 eV, which makes the least direct gap 3.46 eV, as in HSE06. The band gap in HSE06 is 3.40 eV, and without phonons nothing is absorbed between the two.", "The transition across r²SCAN+rVV10's least direct gap, at the zone-boundary point k = (1, 0, −0.5), is forbidden or nearly so: its Kane energy 2|p|²/m is under 0.01 eV. The first transition at that point whose mean Kane energy is 1 eV or more lies 0.58 eV higher.", "Some polarisation reaches 1 per μm at 3.59 eV, and at 3.91 eV all of them do, a spread of 0.32 eV. The first polarisation lies nearly perpendicular to the bc plane and the last at 23° from c, 62° apart.", "Up to 10 eV, the mean ε₂, smoothed by 0.1 eV, has peaks of 5.3 at 4.2 eV, 6.3 at 6.2 eV and 3.4 at 7.7 eV.", "The remaining notes are on the crystal's structure and ground state.", "The crystal's relaxation moved far from the starting structure."]}, "run_times": {"this_property": ["HSE06 single point with band energies (12 atoms, 36 k-points, bands at 3 k-points): 36 s on 16 vCPUs (Intel Xeon).", "r²SCAN+rVV10 single point with independent-particle optics (12 atoms, 60 k-points, 30-point k-mesh for the optics, 116 bands, k·p interpolation between the k-points): 72 s on 4 vCPUs (Intel Xeon).", "r²SCAN+rVV10 single point with independent-particle optics (12 atoms, 60 k-points, 1 k-point for the optics, 27 empty bands): 42 s on 4 vCPUs (Intel Xeon).", "Together these used 17 vCPU-minutes."]}}